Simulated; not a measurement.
{"film": "amorphous In–Zn oxide (In:Zn = 1:2)", "defect": "one added H", "method": "Plane-wave PAW DFT in VASP 6.6.1, with the potentials In_d, Ga_d_GW, Zn, O and H, at 450 eV, in a periodic amorphous cell of about 72 metal atoms, made self-consistent at the one k-point (¼, ¼, ¼). Each run begins with a rough one in PBEsol, which in a charged cell gives a BRMIX warning, as it starts from neutral atoms. Every run is a single point at a structure that r²SCAN relaxed in our DFT code, in a cell that a learned potential had quenched. A defect's structure is a minimum from a search about one site. It needn't be the lowest there, nor its charge the stable one. The cell has one defect for about 100 O, and a uniform background cancels any charge. Its O are matched to the perfect film's by the least movement, which also names any vacant site, and a distance from the defect is from the nearest of that site and its H. r²SCAN and LAK are meta-GGAs, and HSE06 is a screened hybrid. A quadrupole coupling, as NMR sees it, is C_Q = eQV_zz/h, where V_zz is the largest principal value in size of the electric field gradient at the nucleus, with the atoms at rest and no spin. η is that tensor's asymmetry, from 0 to 1, and near 1 the sign of C_Q means little. Q is 2.85783 for ²H, −25.58 for ¹⁷O, 772 for ¹¹⁵In, 107 for ⁷¹Ga and 122 for ⁶⁷Zn, in mb (Pyykkö, Mol. Phys. 116, 1328, 2018), the last good to 8%. The cores are frozen, so their polarisation is left out. The atoms described are any H, any hydroxyl's O, the nearest metal to any H on metal and, where electrons are trapped, the nearby metal or pair of metals whose spheres gain most s electrons in r²SCAN. Beside an H, those must also match the metals that hold the electrons in our DFT code. If that leaves no O or no metal, the most changed one is added, which is that within 4 Å whose 1s level the defect moves most, up or down. In, Ga and Zn count as bonded to O within 2.65, 2.35 and 2.5 Å, and to H within 2.45, 2.2 and 2.25, and H to O within 1.3.", "film's_making": "The film is modelled by 7 cubic, periodic and stoichiometric cells of 156 atoms, with no surface and no hydrogen of their own. A learned potential cooled each from a melt, at 10 K/ps from 1,900 to 700 K, at no pressure. 1 more of this film's cells was dropped for beginning to crystallise. r²SCAN relaxed the cells to zero pressure, though a cube keeps a shear stress of about 1 GPa, and aged them: it put a vacancy (neutral, and +2) or a proton at each O, or a hydride beside each metal atom, relaxed, undid that and relaxed again, and kept any form that was over 0.04 eV lower with no O–O or metal–metal bond. A wider search can still find lower ones. A sputtered or ALD film isn't made so, and its structure may differ.", "known_errors": "Against PySCF's r²SCAN with all electrons in 11 small molecules, the gradients at In, Ga and Zn were on average 10 to 12% too small with the usual potentials, and 2 to 4% with semicore ones, which free the next s and p shells. With either they were about 4% too small at O, and 3% too large at H. In four cells of amorphous InGaZnO₄, semicore potentials raised In's by 10%, Ga's by 9% and Zn's by 4%. No value here is corrected for that. In five defects' cells with the usual potentials, a cutoff of 600 eV or four k-points moved an element's in r²SCAN by under 1% on average. No larger cell was tried, and no second code has repeated a film.", "lab_check": "Against seven measured couplings of Zn, Ga and O in crystalline oxides and hydroxides, r²SCAN's median miss was 20%, which misses our bar of 15%, LAK's 20% and HSE06's 18%. r²SCAN's were 20 to 26% too small at three Ga, 43% at the one Zn, and up to 17% too large at three O. With semicore potentials, which we tried afterwards, its median miss was 18%. We found none at In or H, or in a film.", "series": "Quadrupole couplings: added H atoms in amorphous In–Zn oxide (In:Zn = 1:2)", "cell": {"name": "cell 5, site 74", "atoms_with_no_defect": "In24 Zn48 O84", "side_Å": 12.48, "film's_density_g/cm³": 6.17}, "charge": "−1", "hydrogen_is": "H on metal", "atoms_within_4_Å_of_the_defect_or_described_below,_by_their_numbers_in_this_cell,_xyz_in_Å": "H 156: 0.00 0.00 0.00; Zn 26: 1.58 -0.13 0.19; In 1: -1.81 1.23 -0.11; Zn 70: -0.36 -1.01 2.17; O 84: -0.36 1.97 -1.53; O 100: -1.53 0.45 2.07; O 74: -1.13 -2.34 0.86; O 129: 1.60 -0.56 2.16; O 149: -2.28 -0.31 -1.54; O 148: 2.04 -2.07 -0.27; In 11: -0.59 0.43 -2.99; Zn 45: 0.48 -3.07 0.14; O 78: 1.42 -0.46 -2.86; O 86: 3.08 0.93 -0.34; Zn 64: -0.36 2.01 2.55; In 5: -2.66 -2.09 -0.54; O 142: -1.39 3.03 1.15; Zn 39: 2.37 -2.00 -2.14; In 23: -0.25 3.87 -0.55", "about_this_form": ["This form came from a search for H on metal, which usually isn't the lowest at this charge: in r²SCAN a hydroxyl beside a metal–metal bond is often lower."], "nuclei": [{"nucleus": "²H of atom 156", "is": "an H on metal", "neighbours_(and_how_many_O_each_metal_has)": "Zn at 1.60 Å (3 O), In at 2.19 Å (6 O); nearest O at 2.52 and 2.61 Å", "C_Q_MHz": {"r²SCAN": 0.069, "LAK": 0.071, "HSE06": 0.07}, "η": {"r²SCAN": 0.02, "LAK": 0.03, "HSE06": 0.02}}, {"nucleus": "¹⁷O of atom 84", "is": "the most changed O within 4 Å", "neighbours_(and_how_many_O_each_metal_has)": "In at 2.14 Å (5 O), In at 2.14 Å (6 O), In at 2.16 Å (6 O)", "from_the_defect_Å": 2.52, "in_the_perfect_film": "Zn at 2.02 Å (4 O), In at 2.14 Å (6 O), In at 2.18 Å (6 O)", "moved_from_there_Å": 0.85, "in_the_perfect_film_in_r²SCAN": {"C_Q_MHz": 1.86, "η": 0.83}, "C_Q_MHz": {"r²SCAN": -6.01, "LAK": -5.68, "HSE06": -6.35}, "η": {"r²SCAN": 0.99, "LAK": 0.97, "HSE06": 0.99}}, {"nucleus": "⁶⁷Zn of atom 26", "is": "the nearest metal to an H on metal", "neighbours": "O at 1.90, 2.02 and 2.05 Å; H at 1.60 Å; nearest metal Zn at 2.92 Å", "from_the_defect_Å": 1.6, "in_the_perfect_film": "O at 1.92, 1.95, 2.02 and 2.10 Å; nearest metal Zn at 3.16 Å", "moved_from_there_Å": 0.56, "in_the_perfect_film_in_r²SCAN": {"C_Q_MHz": 15.4, "η": 0.63}, "C_Q_MHz": {"r²SCAN": -23.6, "LAK": -24.0, "HSE06": -24.7}, "η": {"r²SCAN": 0.72, "LAK": 0.72, "HSE06": 0.69}}], "other_atoms_within_4_Å": {"columns": "the atom (and its neighbours), its distance from the defect in Å, C_Q in MHz in the perfect film in r²SCAN, the same here in r²SCAN, LAK and HSE06, and η here in r²SCAN", "rows": ["In 1 (6 O and 1 H, was 6 O) 2.19 -138 -119 -117 -126 0.88", "Zn 70 (4 O) 2.42 13.3 -18.0 -18.2 -18.4 0.55", "O 100 (In2Zn2) 2.61 -3.10 -3.04 -2.91 -3.14 0.24", "O 74 (InZn3) 2.74 -2.66 -2.51 -2.35 -2.69 0.36", "O 129 (InZn3, was Zn4) 2.74 -2.11 3.35 3.18 3.47 0.72", "O 149 (In4) 2.77 -2.27 -2.64 -2.45 -2.82 0.38", "O 148 (Zn4) 2.92 1.84 -1.57 -1.52 -1.59 0.77", "In 11 (6 O) 3.08 251 193 191 204 0.10", "Zn 45 (4 O) 3.11 23.1 25.2 25.8 25.7 0.38", "O 78 (In2Zn2) 3.23 2.31 2.63 2.47 2.77 0.56", "O 86 (InZn3) 3.23 0.93 -0.76 -0.71 -0.78 0.30", "Zn 64 (4 O, was 5 O) 3.27 -6.2 34.4 35.1 34.5 0.25", "In 5 (4 O) 3.42 -209 -174 -173 -185 0.58", "O 142 (In3Zn) 3.53 -2.46 -1.84 -1.76 -1.94 0.77", "Zn 39 (4 O) 3.77 12.2 9.0 9.1 9.2 0.97", "In 23 (5 O, was 4 O) 3.92 254 150 148 158 0.74"]}, "run_times": ["r²SCAN ground state, with core levels and field gradients, in VASP, 2 runs (156 to 157 atoms): 500 to 573 s each on 16 vCPUs (AMD EPYC).", "LAK ground state, with core levels and field gradients, in VASP (157 atoms): 604 s on 16 vCPUs (AMD EPYC).", "HSE06 ground state, with core levels and field gradients, in VASP (157 atoms): 2,264 s on 16 vCPUs (Intel Xeon)."]}